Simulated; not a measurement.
{"formula": "Ba2SrUO6", "space_group": "Fm-3m", "property": "relaxed structure and formation energy", "method": {"name": "r²SCAN", "program": "dft", "known_error": "On compounds of Pa to Cm in our tests, with or without rVV10, it missed over 50 measured formation enthalpies by 0.07 to 0.08 eV per atom and 147 volumes by 2.2% on average. Its competing phases and elements may have used any of our builds. Put on one zero, their energies agreed within 0.13 meV per atom in nine of ten, but about one magnetic run in fifty ended in another state."}, "notes": ["A learned potential took the relaxation's first steps, and DFT finished it. No distortion of lower symmetry was looked for, except any that an order of spins or orbitals brings, so the crystal may be unstable against one.", "The values with spin–orbit coupling rest on a further run, with no atom moved. All the others leave it out. With Pa to Cm we haven't tested the coupling's effect on the formation energy against measurement, and it can differ much between functionals and between programs.", "The hull is built from a list of measured and predicted phases of these elements, in the same method. Most of those were relaxed by a learned potential and then loosely by DFT, which in a few left the potential's cell as it was.", "In our tests the cohesive energies of Th to Cm missed by up to 1 eV per atom.", "The formation energy is relative to bcc Ba, fcc Sr (ferromagnetic in r²SCAN, unlike the real metal; the moments lower that metal by about 8 meV per Sr atom), α-U and O₂ molecules.", "A real form can lie above another if it is made at high pressure or temperature. DFT can also misrank two forms, as r²SCAN puts rutile above anatase, and hcp Co above bcc.", "Uranium has no stable isotope, so this crystal is radioactive.", "Where empty 5f levels set the gap, that in r²SCAN can be far narrower than a hybrid functional's, and we haven't tested it against measurement.", "With spin–orbit coupling a gap in r²SCAN is usually too narrow, so it needn't be nearer the real one than the gap without."], "structure": {"cell": {"a": 8.913}, "sites": [["Ba", "8c", 0.25, 0.25, 0.25], ["Sr", "4a", 0, 0, 0], ["U", "4b", 0.5, 0.5, 0.5], ["O", "24e", 0.2674, 0, 0]], "relaxed_in": "r²SCAN", "before_relaxation": {"source": "a calculated one from the Materials Project", "space_group": "Fm-3m", "cell": {"a": 8.993}, "sites": [["Ba", "8c", 0.25, 0.25, 0.25], ["Sr", "4a", 0, 0, 0], ["U", "4b", 0.5, 0.5, 0.5], ["O", "24e", 0.2678, 0, 0]]}}, "values": {"formation_energy_eV_per_atom": -3.271, "energy_above_hull_meV_per_atom": 74, "cohesive_energy_eV_per_atom": 6.11, "band_gap_eV": 2.52, "gap_is_direct": true, "least_direct_gap_eV": 2.52, "density_g_per_cm3": 6.53, "volume_Å3_per_atom": 17.7, "magnetic_order": "none", "formation_energy_with_spin_orbit_eV_per_atom": -3.3, "band_gap_with_spin_orbit_eV": 2.18, "least_direct_gap_with_spin_orbit_eV": 2.18, "dimensions_of_bonding": 3, "is_polar": false, "nearest_neighbours_Å": {"U–O": 2.07, "Sr–O": 2.38, "Ba–O": 3.16}, "neighbours": {"Ba": "12 O at 3.16 Å [BaO₁₂ cuboctahedron]", "Sr": "6 O at 2.38 Å [SrO₆ octahedron]", "U": "6 O at 2.07 Å [UO₆ octahedron]", "O": "1 U at 2.07 Å, 1 Sr at 2.38 Å and 4 Ba at 3.16 Å"}, "shortest_distances_of_other_pairs_Å": {"Ba–Sr": 3.86, "Ba–U": 3.86}, "lowest_mixture_of_other_formulas": [{"formula": "Ba3UO6", "space_group": "P2_1/c", "share_of_atoms": 0.5, "formation_energy_eV_per_atom": -3.291, "structure_is_by_analogy": true}, {"formula": "BaSr2UO6", "space_group": "Pc", "share_of_atoms": 0.5, "formation_energy_eV_per_atom": -3.338, "structure_is_from": "the Materials Project"}], "energy_above_that_mixture_meV_per_atom": 43}, "measured": ["Measured on Ba2SrUO6 (perovskite type): formation enthalpy -3257.3 kJ/mol, or -3.376 eV/atom (298.15 K, solution calorimetry).", "Measured on Ba2SrUO6 (perovskite type): formation enthalpy -3257.3 kJ/mol (298.15 K, solution calorimetry)."], "notes_on_the_results": {"notes": ["Through its 12 O, Ba shares faces with 6 Ba, 4 Sr and 4 U, and corners with 12 Ba. Through its 6 O, Sr shares faces with 8 Ba, and corners with 6 U. Through its 6 O, U shares faces with 8 Ba, and corners with 6 Sr.", "The crystal lies 74 meV per atom above another structure of this formula, one from the Materials Project in space group P2_1/c. That structure has a formation energy of −3.345 eV per atom and 17.4 Å³ per atom, and is listed with 20 atoms in its primitive cell. On its own mesh of k-points, that structure's gap is 2.5 eV in r²SCAN. The Materials Project or the COD lists a sample in that space group.", "The relaxed crystal is itself among the listed phases, one from the Materials Project, and the Materials Project or the COD lists a sample in its space group.", "No moments survive from a start with parallel spins.", "The band gap is direct, at X. The conduction bands are as low at L, to within 0.01 eV."]}, "run_times": {"relaxation_and_ground_state": ["The learned potential PET-OMat, first guess at the structure, which DFT may not use (10 atoms): 7 s on 4 vCPUs (AMD EPYC).", "r²SCAN single point, 3 runs (10 atoms): from 9 s (6×6×6 k-mesh) to 12 s (4×4×4 k-mesh, spin-polarised) on 4 vCPUs (AMD EPYC), summing to 30 s.", "r²SCAN relaxation (10 atoms, 4×4×4 k-mesh, 6 steps): 21 s on 4 vCPUs (AMD EPYC).", "r²SCAN single point with band energies, 2 runs (10 atoms, 4×4×4 k-mesh): 10 s (bands at 32 k-points) and 12 s (bands at 27 k-points) on 4 vCPUs (AMD EPYC).", "r²SCAN+SOC single point with band energies (10 atoms, 4×4×4 k-mesh, bands at 9 k-points): 15 s on 4 vCPUs (AMD EPYC).", "r²SCAN+SOC single point with band energies (10 atoms, 4×4×4 k-mesh, with a search for the band edges over many further k-points): 9 s on 16 vCPUs (AMD EPYC).", "Together these used 8.7 vCPU-minutes."]}}